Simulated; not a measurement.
{"material": "amorphous Hf₉₃La₇ oxynitride with 35% N", "nominal_atomic_percent": {"Hf": 34.8, "La": 2.62, "N": 21.9, "O": 40.68}, "how_its_cells_were_made": "The learned potential PET-MAD-S 1.6 cooled 6 melts of about 102 atoms (starting temperature 4300 to 4500 K) at 95 to 300 K/ps, with its pressure corrected to DFT's, to 45% of their starting temperature, and then to 300 K in a few ps. VASP, in r²SCAN+rVV10 without spin, then relaxed each glass's atoms and volume at 0 K. Springs kept the hot anions from pairing. So fast a quench leaves more disorder than a real glass has, and the composition may really crystallise or unmix.", "cell": "Number 3 of 6. One cell's values scatter about the glass's.", "atoms_in_the_cell": {"Hf": 36, "La": 3, "N": 23, "O": 42}, "structure": {"method": "A learned potential's quench, last relaxed in r²SCAN+rVV10 by our DFT code.", "cubic_cell_side_angstrom": 11.088, "positions_angstrom": {"Hf": [[5.53, 4.1, 1.11], [10.03, 10.79, 10.23], [8.58, 2.42, 10.42], [9.66, 2.09, 4.33], [5.26, 9.44, 6.54], [0.41, 1.52, 8.14], [4.11, 8.32, 9.19], [3.72, 0.82, 2.94], [4.1, 1.99, 6.76], [2.36, 8.78, 3.04], [9.38, 5.36, 9.66], [0.46, 4.25, 6.78], [9.24, 10.05, 6.59], [3.9, 1.17, 10.65], [6.09, 5.21, 8.76], [6.62, 0.71, 5.02], [0.42, 4.46, 3.7], [3.46, 3.87, 3.74], [6.95, 10.8, 9.99], [7.98, 2.71, 7.27], [3.04, 4.33, 8.99], [1.94, 9.91, 11.0], [0.19, 7.74, 5.04], [7.55, 7.35, 0.76], [5.59, 6.67, 3.25], [6.62, 4.11, 4.84], [7.38, 8.07, 8.62], [6.72, 1.4, 1.97], [5.37, 9.38, 1.46], [3.25, 6.3, 0.42], [0.12, 7.27, 1.22], [0.78, 6.98, 8.53], [7.52, 8.22, 4.75], [1.3, 0.94, 5.12], [1.62, 9.83, 7.56], [8.79, 5.87, 6.17]], "La": [[3.62, 6.52, 6.19], [0.67, 3.05, 0.67], [9.55, 10.09, 2.51]], "N": [[0.35, 2.78, 5.18], [3.45, 8.83, 7.27], [2.15, 7.73, 4.71], [4.87, 4.69, 10.39], [3.38, 2.04, 4.71], [8.45, 0.43, 0.33], [6.11, 3.05, 3.17], [10.67, 5.78, 5.11], [8.34, 7.77, 6.8], [2.03, 7.94, 0.95], [7.18, 10.01, 5.78], [7.73, 6.5, 9.88], [10.45, 1.63, 9.96], [1.67, 3.09, 8.05], [5.54, 0.04, 3.11], [7.43, 6.14, 4.51], [6.13, 2.44, 6.17], [0.26, 8.33, 7.07], [10.26, 5.57, 7.87], [5.6, 7.14, 8.19], [6.91, 9.01, 10.92], [6.84, 8.36, 2.63], [0.0, 0.01, 6.59]], "O": [[0.46, 5.54, 1.98], [8.55, 1.04, 6.01], [8.58, 3.6, 5.29], [6.57, 5.76, 1.65], [0.01, 9.94, 0.61], [1.84, 8.62, 9.37], [1.91, 3.33, 2.65], [4.04, 5.28, 2.11], [4.3, 2.21, 1.39], [4.5, 4.46, 7.57], [4.07, 2.14, 8.95], [10.14, 3.25, 2.79], [10.85, 0.51, 3.76], [7.24, 4.75, 6.99], [2.14, 4.59, 10.84], [7.9, 3.89, 9.13], [10.83, 6.74, 10.31], [7.0, 2.85, 0.55], [5.67, 0.3, 0.33], [10.05, 2.85, 7.52], [5.44, 7.95, 5.12], [7.57, 1.4, 8.85], [3.06, 6.51, 9.44], [2.34, 10.68, 3.87], [4.24, 8.06, 2.67], [9.51, 9.05, 4.73], [5.97, 9.72, 8.47], [2.19, 4.76, 4.92], [2.04, 1.02, 0.13], [4.86, 0.21, 6.11], [3.7, 10.34, 9.93], [4.64, 7.8, 0.11], [0.28, 8.46, 2.97], [2.39, 0.67, 6.96], [8.79, 9.94, 8.74], [1.85, 5.6, 7.54], [9.7, 4.01, 11.08], [8.11, 0.91, 3.37], [3.38, 10.31, 1.52], [4.87, 5.21, 4.61], [9.32, 7.91, 1.3], [0.84, 10.78, 9.22]]}}, "density": {"method": "The volume that VASP's r²SCAN+rVV10 gave after the learned potential's quench.", "known_error": "It was 4% from the measured density (root mean square) in 45 oxide glasses and dense films.", "g_per_cm3": 9.55}, "thermal_conductivity": {"method": "Calculated by the harmonic theory of Allen and Feldman, in r²SCAN+rVV10 without spin, by our plane-wave PAW DFT code. That relaxed the cell's atoms again at its volume, to 0.003 eV/Å, and found its force constants by perturbation theory, at 500 eV and Γ. They were interpolated to 4×4×4 wavevectors, with the long-ranged forces of the Born charges. A mode's diffusivity sums its couplings to the others by the heat flux, and we gave that sum's delta function a Gaussian's standard deviation of 1 meV, which is four spacings of the lower half of the modes. The modes have Bose–Einstein statistics, and the structure is frozen at every temperature. Anharmonicity, the long free paths of sound waves, any electrons' heat and a film's interfaces are left out.", "known_error": "It usually reads low, and it failed its check on films. For about 55 bulk oxide glasses at room temperature, it gave a median 0.8 of the measured value, and 0.65 to 1.1 for eight in ten. About a quarter of those were measured as diffusivities, which we multiplied by our own heat capacities. For 19 oxide and nitride films the median was 0.8 too, but that range was 0.5 to 1.6, and it predicted the changes between one laboratory's films no better than assuming none. In–Zn and In–Ga–Zn oxides read 0.45 to 0.75, and no oxide of Hf or Zr could be checked. Other temperatures are nearly unchecked, and the cold values can be much lower still, as Si₃N₄'s was at 100 K.", "at_300_k_w_per_m_k": 0.823, "along_x_y_and_z_at_300_k_w_per_m_k": [0.81, 0.881, 0.779], "by_temperature_w_per_m_k": {"100 K": 0.417, "150 K": 0.564, "200 K": 0.678, "250 K": 0.762, "300 K": 0.823, "400 K": 0.9, "500 K": 0.942, "600 K": 0.968}}, "dielectric_response": {"method": "Perturbation theory in r²SCAN+rVV10 by our DFT code, on a shifted 2×2×2 mesh, with the ions' part from the harmonic modes at Γ. One soft mode can dominate that part in a cell.", "known_error": "These weren't themselves checked against measurements. In 356 oxide cells both constants were a median 2% above those of a method in VASP, whose static constant erred by about 25% against measured oxides. That one was 1.6 to 1.8 times too high for five of nine films with much La or Zr, and only 0.4 to 0.6 of the four highest measured constants, those of Nb₂O₅, SrTa₂O₆, LaLuO₃ and a bismuth borate.", "electronic_dielectric_constant": 5.52, "static_dielectric_constant": 23.5, "mean_born_charges_e": {"Hf": 4.86, "La": 4.53, "N": -3.32, "O": -2.67}}, "notes_on_the_results": {"remarks": ["2 of the 6 melts showed Bragg peaks at first, and ended amorphous only when cooled again, faster."]}, "run_times": ["r²SCAN+rVV10 relaxation, perturbation theory with a field and Allen–Feldman sums in our DFT code (104 atoms): 1,112 s on 16 vCPUs (AMD EPYC)."]}